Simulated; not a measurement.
{"formula": "PbMnGe2Cl8", "space_group": "P-1", "property": "band gap", "method": {"name": "HSE06, without phonons or spin–orbit coupling, but for the values that name the coupling", "program": "dft", "known_error": "In our tests on 44 magnetic insulators of 3d metals, HSE06 missed the measured gap, mostly an edge of absorption, by 0.7 eV on average, and was usually too wide."}, "notes": ["Whether the gap is direct is judged in the zone of the magnetic cell, which is twice as large as the crystal's primitive cell and folds its bands.", "Excitations within a partly filled d shell can absorb light far below this gap.", "That is with the moments along c, and is only an estimate, since a magnet's band edges may be other states in the two methods.", "The remaining notes are on the crystal's structure and ground state.", "r²SCAN+U+rVV10 can choose the wrong magnetic order, or give one to a crystal that really has none."], "values": {"band_gap_eV": 4.12, "gap_type": "indirect", "least_direct_gap_eV": 4.17, "band_gap_with_spin_orbit_eV": 3.58, "sizes_of_the_largest_moments_within_atomic_spheres_μB": {"Mn": 4.47}}, "structure": {"cell": {"a": 5.918, "b": 6.668, "c": 8.189, "alpha": 91.29, "beta": 91.77, "gamma": 92.4}, "sites": [["Pb", "1a", 0, 0, 0], ["Mn", "1b", 0, 0, 0.5], ["Ge", "2i", 0.4791, 0.5551, 0.2658], ["Cl", "2i", 0.2103, 0.1831, 0.2883], ["Cl", "2i", 0.2287, 0.682, 0.4569], ["Cl", "2i", 0.287, 0.1134, 0.7325], ["Cl", "2i", 0.2633, 0.6453, 0.0329]], "relaxed_in": "r²SCAN+U+rVV10 (U = 1.7 eV on Mn)", "starting_structure": "a calculated one from the Alexandria database"}, "ground_state": {"method": "r²SCAN+U+rVV10", "program": "dft", "energy_above_hull_meV_per_atom": 59, "band_gap_eV": 3.5, "band_gap_with_spin_orbit_eV": 2.96, "magnetic_order": "antiferromagnetic"}, "notes_on_the_results": {"notes": ["The gap with spin–orbit coupling is HSE06's, less the 0.54 eV that the coupling takes from the gap in r²SCAN+U+rVV10 on this structure."]}, "run_times": {"this_property": ["HSE06 single point with band energies (24 atoms, 12 k-points, bands at 9 k-points, spin-polarised): 62 s on 32 vCPUs (Intel Xeon)."]}}